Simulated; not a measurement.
{"formula": "Pd2ZrTe4", "space_group": "Cmcm", "property": "plasma frequency and Fermi velocity", "method": {"name": "r²SCAN", "program": "The DFT code and BoltzTraP2 26.3.1", "known_error": "In our tests on 28 metals, its plasma frequencies missed the measured ones by 13% in the median and were mostly too high, most of all in the magnets Fe and FeSn, at 1.7 and 2.6 times the measured."}, "notes": ["BoltzTraP2 interpolated the bands from 795 irreducible k-points. The sums over the Fermi surface are at 300 K, without spin–orbit coupling. The plasma frequency is Drude's, unscreened. All electrons are taken to have one mean free path λ, which isn't calculated. Correlations that make electrons heavier are left out."], "values": {"plasma_frequency_eV": 1.85, "rms_fermi_velocity_1e5_m_per_s": 3.55, "resistivity_times_mean_free_path_1e-16_ohm_m2": 54.7, "lowest_plasma_frequency_eV": 1.57, "highest_plasma_frequency_eV": 2.18, "resistivity_times_mean_free_path_along_best_axis_1e-16_ohm_m2": 38.4, "resistivity_times_mean_free_path_along_worst_axis_1e-16_ohm_m2": 76.6}, "structure": {"cell": {"a": 3.915, "b": 13.515, "c": 13.094}, "sites": [["Pd", "8f", 0, 0.3669, 0.072], ["Zr", "4c", 0, 0.1203, 0.25], ["Te", "4a", 0, 0, 0], ["Te", "4c", 0, 0.4601, 0.25], ["Te", "8f", 0, 0.2844, 0.6131]], "relaxed_in": "r²SCAN", "starting_structure": "a calculated one from the Alexandria database"}, "ground_state": {"method": "r²SCAN", "program": "dft", "energy_above_hull_meV_per_atom": 109, "magnetic_order": "none"}, "notes_on_the_results": {"notes": ["The plasma frequency is 2.18 eV along c, 1.74 along a and 1.57 along b, with a root mean square of 1.85. On their own k-mesh, these sums have 0.26 states per eV and atom at the Fermi level.", "The resistivity times λ is 38.4 × 10⁻¹⁶ Ω m² along c, 63.5 along a and 76.6 along b, with a harmonic mean of 54.7."]}, "run_times": {"this_property": ["r²SCAN single point with band energies, 7 runs (14 atoms, 180 k-points): from 15 s (bands at 54 k-points) to 92 s (bands at 795 k-points) on 16 vCPUs (Intel Xeon), summing to 4.9 min.", "BoltzTraP2, band interpolation and Boltzmann transport, 4 runs (14 atoms): from 2 s (8 bands, 54 irreducible k-points) to 4 s (9 bands, 795 irreducible k-points) on 4 vCPUs (AMD EPYC), summing to 12 s.", "Together these used 79 vCPU-minutes."]}}